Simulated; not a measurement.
{"formula": "NiRhF6", "space_group": "R-3", "property": "band gap and magnetic moments under pressure", "method": {"name": "r²SCAN+U (U = 2.4 eV on Ni), from cells of slightly less and more volume with the shape and atoms relaxed, at 0 K", "program": "dft", "known_error": "In our tests of r²SCAN on nine mostly stiff crystals without moments, the gap's dE/d ln V was on average 1.0 eV from the measured one and its dE/dP 7 meV per GPa, though a soft crystal's error per GPa can be many times that, and those tests say nothing of a magnet's slopes."}, "notes": ["The remaining notes are on the crystal's structure and ground state.", "r²SCAN+U can choose the wrong magnetic order, or give one to a crystal that really has none."], "caution": "Some of these results are doubtful; see the notes after them.", "values": {"gap_slope_with_pressure_meV_per_GPa": -8.3, "gap_slope_with_log_volume_eV": 0.35, "least_direct_gap_slope_with_log_volume_eV": 0.38, "log_moment_slope_with_log_volume": -0.01, "hydrostatic_bulk_modulus_GPa": 42.4}, "structure": {"cell": {"a": 4.933, "c": 13.535}, "sites": [["Ni", "3a", 0, 0, 0], ["Rh", "3b", 0, 0, 0.5], ["F", "18f", 0.01, 0.3584, 0.2495]], "relaxed_in": "r²SCAN+U (U = 2.4 eV on Ni)", "starting_structure": "a calculated one from the Materials Project"}, "ground_state": {"method": "r²SCAN+U", "program": "dft", "energy_above_hull_meV_per_atom": 0, "band_gap_eV": 0.46, "magnetic_order": "ferromagnetic"}, "notes_on_the_results": {"notes": ["With 2% less and more volume (steps of 0.02 in ln V), and the shape and atoms relaxed, in the same magnetic order, the pressure changes by +0.92 and −0.78 GPa, which is a bulk modulus of 42.4 GPa. Each 1% of volume changes a by 0.49% and c by 0.02%.", "The r²SCAN+U gap changes by −7 meV when squeezed and by +7 meV when stretched, so dE/d ln V is 0.35 eV and dE/dP is −8.3 meV per GPa.", "The least direct gap changes by −8 meV when squeezed and by +8 meV when stretched, so its dE/d ln V is 0.38 eV and its dE/dP is −9.0 meV per GPa.", "The integral of the spin density's size, which is 0.39 μB per atom, changes by 0.00% when squeezed and by −0.05% when stretched, so d ln m/d ln V is −0.01. The net moment doesn't change.", "A slope of under 1 eV in the volume is within the method's error, so even its sign is unsure.", "The remaining notes are on the crystal's structure and ground state.", "The crystal has moments on Rh, which has no U, and in our tests on such compounds the gap in r²SCAN+U was typically a third of HSE06's.", "The ground state leaves out spin–orbit coupling, which is strong on Rh, and can change or remove the moments, and with them the order and any gap."]}, "run_times": {"this_property": ["r²SCAN+U relaxation in a fixed cell, 5 runs (8 atoms, 432 k-points, spin-polarised): from 15 s (2 steps) to 36 s (3 steps) on 16 vCPUs (AMD EPYC), summing to 2.1 min.", "r²SCAN+U single point with band energies, 3 runs (8 atoms, 432 k-points, bands at 43 k-points, spin-polarised): 8 to 9 s each on 16 vCPUs (AMD EPYC), summing to 26 s.", "Together these used 40 vCPU-minutes."]}}